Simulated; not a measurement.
{"formula": "CsK2PdF5", "space_group": "P4/mbm", "property": "elastic stiffness", "method": {"name": "r²SCAN, from the stresses under strains of about 1% with the atoms relaxed, at 0 K", "program": "dft", "known_error": "In our tests of r²SCAN on semiconductors and insulators without moments, the bulk modulus was typically 6% from the measured one (167 crystals), and the shear modulus 4%, mostly too high (57)."}, "notes": ["The constants are the independent ones, in Voigt's notation, with x along a and y in the plane of a and b.", "The first three moduli are a polycrystal's, as Hill's means of Reuss's and Voigt's bounds, and they give the sound speeds and the Debye temperature. The hydrostatic bulk modulus is a single crystal's, in the limit of zero pressure. The minimum conductivity is Cahill's estimate of what vibrations alone would carry in the same solid fully disordered, at high temperature, and isn't the crystal's.", "An elastically stable crystal can still have unstable vibrations.", "The remaining notes are on the crystal's structure and ground state.", "In our tests on compounds of Rh, Ir, Pd, Pt or Au with oxygen or a halogen, the gap in r²SCAN was typically 30 to 50% narrower than HSE06's, which may itself be too wide."], "values": {"bulk_modulus_GPa": 31.6, "shear_modulus_GPa": 16.2, "young_modulus_GPa": 41.6, "poisson_ratio": 0.28, "elastically_stable": true, "elastic_constants_GPa": {"C11": 47.5, "C12": 20.6, "C13": 22.8, "C33": 59.3, "C44": 18.9, "C66": 14.9}, "density_g_per_cm3": 4.12, "hydrostatic_bulk_modulus_GPa": 31.4, "bulk_modulus_bounds_GPa": [31.4, 31.9], "shear_modulus_bounds_GPa": [16.1, 16.4], "universal_anisotropy_index": 0.12, "bulk_over_shear_modulus": 1.95, "young_moduli_along_x_y_z_GPa": [35.1, 35.1, 44.0], "linear_compressibilities_along_x_y_z_per_TPa": [12.2, 12.2, 7.5], "longitudinal_sound_speed_km_per_s": 3.6, "transverse_sound_speed_km_per_s": 1.99, "mean_sound_speed_km_per_s": 2.21, "debye_temperature_K": 249, "minimum_lattice_thermal_conductivity_W_per_m_K": 0.6}, "structure": {"cell": {"a": 7.317, "c": 6.211}, "sites": [["Cs", "2a", 0, 0, 0], ["K", "4h", 0.1753, 0.6753, 0.5], ["Pd", "2d", 0, 0.5, 0], ["F", "2b", 0, 0, 0.5], ["F", "8k", 0.3681, 0.8681, 0.2269]], "relaxed_in": "r²SCAN", "starting_structure": "a calculated one from the Materials Project"}, "ground_state": {"method": "r²SCAN", "program": "dft", "energy_above_hull_meV_per_atom": 0, "magnetic_order": "none"}, "run_times": {"this_property": ["r²SCAN relaxation in a fixed cell for the elastic constants, 5 runs (18 atoms, 54 k-points): from 7 s (1 step) to 17 s (4 steps) on 16 vCPUs (AMD EPYC), summing to 61 s."]}}